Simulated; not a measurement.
{"title": "A matched pair for the selective deposition of Ru: Ru(PhEt)(Et-chd), with pyridine as the inhibitor, on Ru(0001) and on SiOCH", "precursor": "Ru(PhEt)(Et-chd) [(1-ethyl-1,4-cyclohexadiene)(ethylbenzene)ruthenium]", "inhibitor": "pyridine", "co-reactant": "H₂ [hydrogen]", "series": ["Selective deposition: each precursor, after pyridine, on two surfaces. The first is bare Ru(0001), and the second is methylated amorphous SiO₂ (a model of SiOCH), with 2.8 Si–CH₃ and 1.4 OH per nm²", "Selective deposition: Ru(PhEt)(Et-chd) [(1-ethyl-1,4-cyclohexadiene)(ethylbenzene)ruthenium], after each inhibitor, on two surfaces. The first is bare Ru(0001), and the second is methylated amorphous SiO₂ (a model of SiOCH), with 2.8 Si–CH₃ and 1.4 OH per nm²"], "method": "Plane-wave PAW DFT, on periodic slabs. Learned potentials quenched any glass and proposed the poses and paths, and r²SCAN+rVV10 refined the lowest, so it gives the structures, bond lengths and charges. The other functionals' energies are single points on those structures, with hybrids only where the slab has a gap. A lower pose or path may exist, and only a few sorts of first reaction were searched. On a layer those were up to three sorts at what is left of the surface, and one attack on the inhibitor.", "known_errors": "Such calculations failed our test of whether they predict a measured selectivity. A kinetic rule, which we fixed beforehand, turned their energies into a call of growth on one surface, on the other, or with no selectivity. It was right for 22 of 50 published cases (44%), where always saying “no selectivity” is right for 25. Of the 25 selective cases it got 6 and had 3 backwards, and it called 9 of the other 25 selective. Where all the functionals agreed it was right for 19 of 38. On 24 further cases it got 11, as does that same guess. This tests the slabs, the energies and that rule together, and says nothing of any one energy's accuracy. The simpler comparisons of rates that are given here weren't tested themselves, and neither they nor the methods' agreement should be read as a forecast of whether or where a film grows. Each surface is one small, ideal patch, which is taken to stay as it is. A rate is that of the most reactive site that was found, however scarce, so a face with few such sites can seem as reactive as one with many. Steps, grain boundaries, dirt, later reactions, the precursor's decomposition in the gas and the growth of nuclei are left out, so a ratio of first steps' rates isn't a film's selectivity. This method's transition states missed our check against measurements: r²SCAN+rVV10 put 18 of 19, mostly of small molecules on silicon and metals, lower against the gas than experiments do, and was off by 0.38 eV on average (76% of their mean size, or 3.7 decades in a rate at 250 °C), and rev-vdW-DF2 by 0.30 eV (59%). A second check judged r²SCAN+rVV10's mean errors by pass marks that we fixed beforehand. Its measurements are mostly of small molecules, and its desorptions mostly of weakly bound ones, near 200 K. The 55 free-energy barriers to desorption from metals were 22% off, mostly too high, which passes, but is no better than guessing one value for all (rev-vdW-DF2 was 30% off, mostly too low, and misses). Without Au and Ag r²SCAN+rVV10's error is 32%, which would miss. The 31 on bare oxides and graphite were 18% off, which passes (rev-vdW-DF2 was 29% off, and misses). The 20 prefactors of desorption were 1.5 decades off, mostly too high, which only just passes, but is no better than guessing one value for all. The 16 free-energy barriers to a first reaction on metals were 26% off, mostly too low, which misses (rev-vdW-DF2 was 26% off, mostly too low, and misses). The 14 free-energy barriers to a layer's decomposition on metals were 51% off, mostly too high, which misses, and is no better than guessing one value for all (rev-vdW-DF2 was 50% off, and misses). The worst was four times too high, in a perfect layer that left its fragments no free site, and 3 more layers gave no value. The 10 chances that a precursor reacts at a collision were 4.2 decades off, too high in 8, which misses, and is no better than guessing one value for all (rev-vdW-DF2 was 4.0 decades off, too high in 8, and misses). About half of those references are our estimates from the dose that saturates a face, whereas the calculation is for its best site. The 12 chances that H₂ or CH₄ reacts at a collision with a metal were 1.6 decades off, too high in 12, which passes (rev-vdW-DF2 was 1.0 decades off, too high in 10, and passes). The 43 full layers' densities were 27% off, which misses. On metals the outcome was right for 42 of 43 molecules that react on heating, and 18 of 27 that leave whole, which misses. Another 5 of its slowest cases hadn't ended. No rate was checked for a precursor of Mo, Ru or Hf, on a native oxide, or for any precursor on a layer. The SiOCH slab may not be in its lowest form. ", "definitions": "Energies are electronic ones, in eV, with no zero-point term. A binding energy, a top and a reaction energy count from the surface and the molecule apart, and are negative where they lie lower. A reaction's top is its highest saddle, or what stands in for one, and its products may lie higher still. Its barrier is that top above the whole molecule's bound state, as it's given. No barrier was searched between that state and the gas or a path's start, so the desorption barrier is taken as the binding's size. A reaction's values are those of the site where its path was followed, and its product may lie lower at another. A table of the fastest reaction's rates takes each method's own fastest at each temperature. But on a layer each reaction's way in from the gas was followed too, and gives the top where it's the harder step. A layer's loss counts from the intact layer, with any co-reactant apart. It's that of one of the better-held molecules, so a weaker one may go sooner, and the last ones later. A method that has no value for it is given r²SCAN+rVV10's in the fates. Those and the uptakes are a freshly dosed layer's, before any co-reactant. A star marks what is bound to the surface, and ·H a molecule or ligand that has taken up a hydrogen.", "rates": {"about": "Rates are by transition-state theory, from each named method's energies on r²SCAN+rVV10's structures, with a value for each temperature. The spread is the range of the methods' logarithms. rev-vdW-DF2 and optB88-vdW are close kin, so their agreement shows little. Gases are ideal, with their translation, rigid rotation, symmetry number and spin. Calculated vibrations are r²SCAN+rVV10's harmonic ones, of the whole molecule and of the surface's light atoms that it engages. A small imaginary one counts as real, and any under 50 cm⁻¹ is raised to that. Estimated vibrations come from a rule of ours, which turns a gas's rigid motions into soft vibrations and is fitted to calculated ones, so their prefactors are only typical ones. On 919 calculated states, most of them outside that fit, it misses the free energy's thermal part by 12% on average (about 13-fold in a rate at 280 °C), and by far more with bulky ligands, so it's shifted to match a like calculated state where there is one. For a bulky precursor that is bonded or reacting on an insulator's layer, that shift instead comes from fits of ours to how tightly its structure is held, made on about 4,000 calculated states. With each face left out in turn, they miss those states' thermal part by 5% on average (about threefold in a rate at 250 °C). They're less sure in the most crowded states, and at a top that is no saddle. On a conductor's layer the same fits are used, and are less sure, since they were made on insulators. They're corrected there by half of their mean miss on the clean face, for that precursor or else for others. Every site is taken to cover 0.2 nm², to match the calculated one, to ignore its neighbours and to trap each molecule that strikes it while it's empty. Desorption follows from that by detailed balance. “At once” marks a constant over kT/h, about 10¹³ s⁻¹, where this theory fails and no spread is given. A reaction's rate is how fast an unreacted site is converted for good, if that were its only reaction. A product can fall back until its by-product leaves, or until a further step uses it up, which is assumed to take a second. Only the time that a site spends unreacted is counted, so a rate can exceed that step's. A layer's group that leaves as a molecule counts as lost only once it's in the gas. An H atom that splits off an arriving molecule on a metal is assumed not to return. The rate includes the wait for a molecule, so it can't exceed the collisions, and methods that all reach that limit may still differ on the barrier. Tunnelling, other conformers and a weakly bound molecule's free gliding are left out, so the spread isn't the whole error. These are single steps on an ideal face, and not rates of growth.", "celsius": [150, 250, 350], "pressures_Pa": {"precursor": 10, "inhibitor": 100, "co-reactant": 100}}, "surfaces": {"Ru(0001)": {"is": "bare Ru(0001)", "work_function_eV": {"r²SCAN+rVV10": 5.15}}, "SiOCH": {"is": "methylated amorphous SiO₂ (a model of SiOCH), with 2.8 Si–CH₃ and 1.4 OH per nm²", "note": "This is one patch of 1.5 nm² of one glass, whose sites differ from each other and from other patches'. It has strained small rings, and hollows about 5 Å deep. Its methyls are all on top, where a real low-k film also has them inside, and often pores.", "slab's_band_edges_from_the_vacuum_eV": {"r²SCAN+rVV10": {"highest_filled": -7.73, "lowest_empty": -1.43}, "HSE06-D3(BJ)": {"highest_filled": -8.57, "lowest_empty": -1.24}}}}, "precursor_on_the_clean_surfaces": {"Ru(0001)": {"cell": "1.01 nm², 64 atoms before the gas, 3×3 k-points and 510 eV", "doubts": ["Some of these results are doubtful; see the notes after them."], "whole_molecule": {"held_by": "4 bonds between its Ru and the face's Ru and 4 bonds between its C and the face's Ru", "shortest_distances_Å": {"its Ru to the face's Ru": 2.38, "its C to the face's Ru": 2.14}, "its_most_stretched_bond": "Ru–C, by 91%", "bader_charge_of_the_bound_molecule_e": -0.54, "binding_energy_eV": {"r²SCAN+rVV10": -3.4, "rev-vdW-DF2": -2.82, "optB88-vdW": -2.79, "spread": "0.61 eV (18%)"}, "vibrations": "calculated", "desorption": {"log10_prefactor_per_second_at_250_C": 18.6, "log10_rate_constant_per_second": {"r²SCAN+rVV10": [-23.3, -15.2, -9.8], "rev-vdW-DF2": [-16.3, -9.6, -5.1], "optB88-vdW": [-16.0, -9.3, -4.9], "spread": [7.3, 5.9, 4.9]}}}, "fastest_reaction_by_r²SCAN+rVV10_at_250_C": {"equation": "Ru(PhEt)(Et-chd) → Ru(PhEt)* + Et-chd*", "doubts": ["Some of these results are doubtful; see the notes after them."], "sort": "scission of its Ru–Et-chd bond", "lengths_at_its_top_Å": {"Ru–C, parting": 2.86}, "bader_charge_of_the_gas's_atoms_at_its_end_e": -0.43, "reaction_energy_eV": {"r²SCAN+rVV10": -4.92, "rev-vdW-DF2": -4.2, "optB88-vdW": -4.24, "spread": "0.72 eV (15%)"}, "vibrations": "calculated", "log10_prefactor_per_second_at_250_C": 14.5, "notes_on_the_results": {"doubts": ["Its saddle is that of one stage of the reaction, and wasn't joined to the reactants and the product, so a higher one may lie on the way.", "On its path the molecule comes near its periodic image, so the values include that contact."]}}, "notes_on_the_results": {"doubts": ["The bound molecule comes within 2.3 Å of its periodic image, so its energy includes that contact.", "The bound molecule has a bond far longer than in the gas (Ru–C, by 91%), so it's only loosely called whole. Its binding, and the barriers that count from it, are those of a molecule that has already opened or partly come apart."]}}}, "inhibitor_on_the_clean_surfaces": {"Ru(0001)": {"cell": "1.01 nm², 64 atoms before the gas, 3×3 k-points and 510 eV", "whole_molecule": {"held_by": "1 bond between its N and the face's Ru and 4 bonds between its C and the face's Ru", "shortest_distances_Å": {"its N to the face's Ru": 2.08, "its C to the face's Ru": 2.15}, "its_most_stretched_bond": "C–N, by 4%", "bader_charge_of_the_bound_molecule_e": -0.53, "binding_energy_eV": {"r²SCAN+rVV10": -2.79, "rev-vdW-DF2": -2.39, "optB88-vdW": -2.14, "spread": "0.65 eV (23%)"}, "vibrations": "calculated", "desorption": {"log10_prefactor_per_second_at_250_C": 17.9, "log10_rate_constant_per_second": {"r²SCAN+rVV10": [-15.4, -9.0, -4.7], "rev-vdW-DF2": [-10.6, -5.1, -1.4], "optB88-vdW": [-7.6, -2.7, 0.6], "spread": [7.8, 6.3, 5.3]}}}, "fastest_reaction_by_r²SCAN+rVV10_at_250_C": {"equation": "pyridine → C₅H₄N* + H*, by C–H scission", "doubts": ["Some of these results are doubtful; see the notes after them."], "sort": "scission of one of its C–H bonds", "lengths_at_its_top_Å": {"C–H, parting": 1.62}, "bader_charge_of_the_gas's_atoms_at_its_end_e": -0.96, "reaction_energy_eV": {"r²SCAN+rVV10": -2.65, "rev-vdW-DF2": -2.24, "optB88-vdW": -1.93, "spread": "0.72 eV (27%)"}, "vibrations": "calculated", "log10_prefactor_per_second_at_250_C": 12.8, "notes_on_the_results": {"doubts": ["By r²SCAN+rVV10 at 250 °C its H could return within a second, so its rate holds only if that H is carried off."]}}}, "SiOCH": {"cell": "1.45 nm², 109 atoms before the gas, 1×1 k-points and 540 eV", "whole_molecule": {"held_by": "1 hydrogen bond between its N and the face's H", "shortest_distances_Å": {"its N to the face's H": 1.63}, "bader_charge_of_the_bound_molecule_e": 0.08, "binding_energy_eV": {"r²SCAN+rVV10": -0.84, "rev-vdW-DF2": -0.81, "optB88-vdW": -0.98, "HSE06-D3(BJ)": -0.92, "ωB97M-V": -0.82, "spread": "0.17 eV (20%)"}, "vibrations": "calculated", "desorption": {"log10_prefactor_per_second_at_250_C": 16.6, "log10_rate_constant_per_second": {"r²SCAN+rVV10": [7.7, 9.4, 10.6], "rev-vdW-DF2": [8.1, 9.7, 10.8], "optB88-vdW": [6.1, 8.1, 9.4], "HSE06-D3(BJ)": [6.7, 8.6, 9.9], "ωB97M-V": [8.0, 9.6, 10.7], "spread": [2.0, 1.6, 1.4]}}}, "reactions": "None was found, of the sorts that are searched."}}, "inhibitor_layers": {"Ru(0001)": {"form": "a layer of C₅H₄N from pyridine, held by C–Ru and N–Ru bonds (pyridine → C₅H₄N* + ½ H₂)", "molecules_in_the_cell": 8, "molecules_per_nm2": 5.1, "height_Å": 5.2, "bonds_to_the_face": {"N–Ru": {"for_each_molecule": 1.2, "mean_Å": 2.16}, "C–Ru": {"for_each_molecule": 1.4, "mean_Å": 2.13}}, "share_of_the_face_hidden_from_above": 0.98, "widest_opening_from_above_Å": 0.4, "widest_opening_with_one_missing_Å": 1.7, "energy_of_adding_the_first_eV": {"r²SCAN+rVV10": -1.98, "rev-vdW-DF2": -1.7, "optB88-vdW": -1.46, "spread": "0.52 eV (26%)"}}, "SiOCH": {"no_layer": "No layer was built, since by r²SCAN+rVV10 the whole molecule leaves within a second even at 100 °C, and no reaction that was found would leave a lasting product within an hour at 1 kPa and up to 400 °C."}}, "precursor_on_a_full_layer": {"Ru(0001)": {"cell": "1.57 nm², with 180 atoms in the slab and its layer, 2×2 k-points and a cutoff of 510 eV", "whole_molecule": {"held_by": "no bond or hydrogen bond, going by distances", "shortest_distances_Å": {"its H to an inhibitor's H": 2.11}, "height_of_its_Ru_above_the_undisturbed_layer's_highest_heavy_atom_Å": 3.5, "bader_charge_of_the_bound_molecule_e": 0.01, "binding_energy_eV": {"r²SCAN+rVV10": -0.73, "rev-vdW-DF2": -0.6, "optB88-vdW": -0.86, "spread": "0.26 eV (36%)"}, "vibrations": "estimated", "desorption": {"log10_rate_constant_per_second": {"r²SCAN+rVV10": [11.8, "at once", "at once"], "rev-vdW-DF2": ["at once", "at once", "at once"], "optB88-vdW": [10.1, 11.9, 13.0]}}}}}, "precursor_on_a_layer_with_one_molecule_missing": {"Ru(0001)": {"cell": "1.57 nm², with 170 atoms in the slab and its layer, 2×2 k-points and a cutoff of 510 eV", "whole_molecule": {"held_by": "no bond or hydrogen bond, going by distances", "shortest_distances_Å": {"its H to an inhibitor's H": 2.19}, "height_of_its_Ru_above_the_undisturbed_layer's_highest_heavy_atom_Å": 3.6, "bader_charge_of_the_bound_molecule_e": 0.0, "binding_energy_eV": {"r²SCAN+rVV10": -0.64, "rev-vdW-DF2": -0.54, "optB88-vdW": -0.78, "spread": "0.24 eV (38%)"}, "vibrations": "estimated", "desorption": {"log10_rate_constant_per_second": {"r²SCAN+rVV10": [12.8, "at once", "at once"], "rev-vdW-DF2": ["at once", "at once", "at once"], "optB88-vdW": [11.2, 12.7, "at once"]}}}, "fastest_reaction_by_r²SCAN+rVV10_at_250_C": {"doubts": ["Its way in between the inhibitors wasn't followed all the way from the gas, and may have a higher point.", "Some of these results are doubtful; see the notes after them."], "sort": "an attack at a lone pair of the inhibitor's N", "lengths_at_its_top_Å": {"Ru–C, parting": 2.73, "Ru–N, forming": 2.06}, "reaction_energy_with_the_by_product_in_the_gas_eV": {"r²SCAN+rVV10": 0.51, "rev-vdW-DF2": 0.51, "optB88-vdW": 0.4, "spread": "0.11 eV (22%)"}, "vibrations": "estimated", "log10_prefactor_per_second_at_250_C": 11.9, "notes_on_the_results": {"doubts": ["A constrained structure stands in for its transition state, so its rate is rough.", "Its top is a structure with its bonds held at the far end of the learned potential's path, which was still rising there.", "In the learned potential its products didn't keep the equation's bonds while they lay together on the surface, so only their energy apart is given.", "The search met a form of the layer that lies 0.22 eV below the one that it was given, and its energies count from that.", "Other bonds changed too, or an inhibitor was pushed up, and the energies include that."]}}, "notes_on_the_results": {"doubts": ["The search met a form of the layer that lies 0.22 eV below the one that it was given, and its energies count from that."]}}}, "comparison": {"about": "These are calculated steps on ideal slabs, and no forecast of whether or where a film grows, even where the methods agree. A rule that we built on such steps called 22 of 50 published cases of selective deposition rightly (44%), where always saying “no selectivity” gets 25. What follows comes from the same states as the rates above. The precursor's uptake is how often an empty site gains it for at least a second. Where the bound molecule stays that long, every collision is assumed to count, less any that a calculated saddle before that state turns back. Otherwise it's the collisions times the chance of its likeliest reaction that leaves its central atom there. It has a range where a product can fall back or carry that atom off, or where the whole molecule, if it ignored its neighbours, would fill most sites but leaves within a second, as the further step that uses that state up takes a second or no time. Where r²SCAN+rVV10 has a by-product leave within that second, its calculated exit is the further step, and gives no range. By our own criterion the inhibitor stays where a lone molecule takes the layer's form within 100 s at 100 Pa, and then can't return to the gas within a second. A form that loses an H to a metal, or an acidic one to a bare metallic nitride's N or a metal's adsorbed O (whose hop to the metal is assumed), stays instead unless it's over 0.2 eV uphill in free energy, with that H adsorbed or gone as H₂ at 0.1 Pa, and always where we lack the H's energy. The layer is then taken to be complete, unless heat removes one of its molecules, or takes one over the top of a scission on a metal (other than a β hydrogen's), within a second, which may only thin it, and the precursor then has no rate. Nor has it where a form that wouldn't last crosses such a top, or loses one of two fragments other than H, sooner than it returns to the gas. Otherwise, where no form stays the surface is taken to be clean, though a few molecules may still break there, and where only another form does, whose layer wasn't calculated, the precursor has no rate. A layer is full by our own cut-off on what a further molecule gains, and a missing molecule's site is as it was before the inhibitor came. Further bonds, cross-links and reactions of a molecule's leftover ligands are left out, and only a few sorts of loss were searched. A form that has given off a by-product is assumed not to return, though on a hydroxylated oxide it might, by taking a neighbouring OH's proton.", "the_inhibitor's_fate": {"Ru(0001)": {"note": "These leave out its decomposition, which has no calculated rate.", "r²SCAN+rVV10": ["stays unless it decomposes", "stays unless it decomposes", "stays unless it decomposes"], "rev-vdW-DF2": ["stays unless it decomposes", "stays unless it decomposes", "stays unless it decomposes"], "optB88-vdW": ["stays unless it decomposes", "stays unless it decomposes", "stays unless it decomposes"]}, "SiOCH": {"r²SCAN+rVV10": ["doesn't stay", "doesn't stay", "doesn't stay"], "rev-vdW-DF2": ["doesn't stay", "doesn't stay", "doesn't stay"], "optB88-vdW": ["doesn't stay", "doesn't stay", "doesn't stay"], "HSE06-D3(BJ)": ["doesn't stay", "doesn't stay", "doesn't stay"], "ωB97M-V": ["doesn't stay", "doesn't stay", "doesn't stay"]}}, "log10_of_the_precursor's_uptake_on_Ru(0001)_over_that_on_SiOCH": {"without the inhibitor": {"r²SCAN+rVV10": ["11.9 to 14.0", "10.9 to 15.0", "10.1 to 15.8"], "rev-vdW-DF2": ["13.2 to 15.8", "11.9 to 16.6", "11.0 to 17.1"], "optB88-vdW": ["8.7 to 10.7", "8.3 to 12.4", "7.9 to 13.6"], "spread": [5.1, 4.2, 3.5]}}, "at_250_C": {"the inhibitor": "By r²SCAN+rVV10, on Ru(0001) the inhibitor stays unless it decomposes, and on SiOCH it doesn't stay. On Ru(0001) no rate is given for the layer's loss by heat or H₂. The film's own surface is like Ru(0001), so in this model further doses of the inhibitor would fare on the film as they do there.", "without the inhibitor": "By r²SCAN+rVV10, on Ru(0001) the precursor binds by 3.4 eV and stays, and is assumed to be taken up at every collision, which is an upper limit, as any barrier on its way in is left out. On Ru(0001) its bound state already has a bond far longer than in the gas, and so is partly reacted. On SiOCH the precursor is taken up by reacting (O–H* + Ru(PhEt)(Et-chd) → O–Ru(PhEt)(Et-chd·H)* (one of its paths)), at under 10^-10 s⁻¹, or at about 10^-7 s⁻¹ if the product of another path (O–H* + Ru(PhEt)(Et-chd) → O–Ru(Et-chd)(PhEt·H)*), which can fall back, is used up at once. On SiOCH that reaction may have an easier way than the one that is given, so the rate may be too low. On SiOCH the uptake leaves out one more reaction, which has no sound top, and is probably slower. Its calculated uptake is at least tenfold faster on Ru(0001) by all 3 methods."}}, "run_times": {"about": "Measured hours of all the calculations that this pair draws on, most of which other records share. A card is a GPU.", "programs": ["dft", "dft", "PET-MAD-S 1.6.0", "simple-dftd3 1.7"], "r²SCAN+rVV10": {"core_hours": 1491.73}, "rev-vdW-DF2": {"core_hours": 153.07}, "optB88-vdW": {"core_hours": 147.78}, "HSE06-D3(BJ)": {"core_hours": 0.05, "card_hours": 0.08}, "ωB97M-V": {"core_hours": 0.11, "card_hours": 0.18}, "searches, and other runs": {"core_hours": 549.66, "card_hours": 0.2}}}